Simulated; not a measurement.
{"formula": "Ba2ZnAs2", "space_group": "Cmc2_1", "property": "relaxed structure and formation energy", "method": {"name": "r²SCAN+rVV10", "program": "dft", "known_error": "On compounds with a large volume per atom in our tests, it missed measured formation enthalpies by 0.06 eV per atom and volumes by 1.7% on average. Its competing phases and elements may have used one too. Put on one zero, their energies agreed within 0.13 meV per atom in nine of ten, but about one magnetic run in fifty ended in another state."}, "notes": ["A learned potential took the relaxation's first steps, and DFT finished it. No distortion of lower symmetry was looked for, except any that an order of spins or orbitals brings, so the crystal may be unstable against one.", "The hull is built from a list of measured and predicted phases of these elements, in the same method. Most of those were relaxed by a learned potential and then loosely by DFT, which in a few left the potential's cell as it was.", "A label such as Ba1 counts that element's sites, in the structure's order.", "The formation energy is relative to bcc Ba, hcp Zn and grey As."], "caution": "Some of these results are doubtful; see the notes after them.", "values": {"formation_energy_eV_per_atom": -1.135, "energy_above_hull_meV_per_atom": 38, "cohesive_energy_eV_per_atom": 3.59, "band_gap_eV": 0.38, "gap_is_direct": false, "least_direct_gap_eV": 0.53, "density_g_per_cm3": 5.16, "volume_Å3_per_atom": 31.55, "magnetic_order": "none", "dimensions_of_bonding": 3, "is_polar": true, "nearest_neighbours_Å": {"Zn–As": 2.48, "Ba–As": 3.26}, "neighbours": {"Ba1": "5 As (1 at 3.26, 2 at 3.30 and 2 at 3.33 Å) [BaAs₅ square pyramid; 1 more As at 3.86 Å]", "Ba2": "5 As (2 at 3.30, 1 at 3.31 and 2 at 3.32 Å) [distorted BaAs₅ square pyramid]", "Zn": "3 As (1 at 2.48 and 2 at 2.53 Å) [ZnAs₃, with angles of 117 and 120°]", "As1": "2 Zn at 2.53 Å (120° apart) and 4 Ba (1 at 3.26, 1 at 3.31 and 2 at 3.32 Å)", "As2": "1 Zn at 2.48 Å and 6 Ba (4 at 3.30 and 2 at 3.33 Å)"}, "shortest_distances_of_other_pairs_Å": {"Ba–Zn": 3.52}, "lowest_mixture_of_other_formulas": [{"formula": "Ba5As4", "space_group": "Cmce", "share_of_atoms": 0.586, "formation_energy_eV_per_atom": -1.375, "structure_is_by_analogy": true}, {"formula": "BaZn2As2", "space_group": "Pnma", "share_of_atoms": 0.349, "formation_energy_eV_per_atom": -0.846, "structure_is_from": "the Materials Project"}, {"formula": "BaZn13", "space_group": "Fm-3c", "share_of_atoms": 0.065, "formation_energy_eV_per_atom": -0.219, "structure_is_from": "the Materials Project"}], "energy_above_that_mixture_meV_per_atom": -20}, "measured": ["Measured on Ba2ZnAs2 (Ibam): volume 30.14 Å³/atom (200 K, diffraction)."], "structure": {"cell": {"a": 4.396, "b": 18.194, "c": 7.888}, "sites": [["Ba", "4a", 0, 0.029, 0], ["Ba", "4a", 0, 0.2094, 0.316], ["Zn", "4a", 0, 0.3837, 0.098], ["As", "4a", 0, 0.1607, 0.7201], ["As", "4a", 0, 0.4258, 0.799]], "relaxed_in": "r²SCAN+rVV10", "before_relaxation": {"source": "a calculated one from the Alexandria database", "space_group": "Cmc2_1", "cell": {"a": 4.455, "b": 18.348, "c": 8.053}, "sites": [["Ba", "4a", 0, 0.0288, 0], ["Ba", "4a", 0, 0.2097, 0.3229], ["Zn", "4a", 0, 0.3834, 0.0979], ["As", "4a", 0, 0.1609, 0.7213], ["As", "4a", 0, 0.4256, 0.7991]]}}, "notes_on_the_results": {"notes": ["With a gap as narrow as this crystal's, r²SCAN+rVV10 can put the wrong valley lowest, as it does in Ge.", "Through its 5 As, Ba1 shares edges with 6 Ba, and corners with 11 Ba (Ba–As–Ba 112 to 148°) and 6 Zn. Through its 5 As, Ba2 shares edges with 4 Ba and 3 Zn, and corners with 11 Ba (Ba–As–Ba 92 to 148°) and 2 Zn. Through its 3 As, Zn shares edges with 3 Ba, and corners with 8 Ba and 2 Zn (Zn–As–Zn 120°).", "The crystal lies 38 meV per atom above another structure of this formula, a measured one (COD 4315625) in space group Ibam. That structure has a formation energy of −1.173 eV per atom and 30.2 Å³ per atom, and is listed with 10 atoms in its primitive cell. On its own mesh of k-points, that structure's gap is 0.9 eV in r²SCAN+rVV10 (a full calculation, which looks between those k-points, may find it up to 1 eV narrower, or closed).", "The relaxed crystal is itself among the listed phases, one built by analogy with a form of Ba₂CdAs₂.", "No moments survive from a start with parallel spins.", "The band gap is indirect, from Γ to a point near k = (0.46, 1, 0). The least direct gap lies at Γ. Here k is in the reciprocal axes of the conventional cell.", "In r²SCAN+rVV10, a gap as narrow as this crystal's is often half the real one, or less."]}, "run_times": {"relaxation_and_ground_state": ["The learned potential PET-MAD, first guess at the structure, which DFT may not use (10 atoms): 17 s on 4 vCPUs (AMD EPYC).", "r²SCAN+rVV10 single point, 3 runs (10 atoms): from 24 s (36 k-points, spin-polarised) to 29 s (160 k-points) on 4 vCPUs (AMD EPYC), summing to 81 s.", "r²SCAN+rVV10 relaxation (10 atoms, 60 k-points, 5 steps): 18 s on 16 vCPUs (AMD EPYC).", "r²SCAN+rVV10 single point with band energies (10 atoms, 80 k-points, bands at 102 k-points): 22 s on 16 vCPUs (AMD EPYC).", "r²SCAN+rVV10 single point with band energies (10 atoms, 80 k-points, bands at 12 k-points): 22 s on 4 vCPUs (AMD EPYC).", "Together these used 19 vCPU-minutes."]}}